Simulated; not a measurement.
{"formula": "Na2PtO3", "space_group": "Fddd", "property": "relaxed structure and formation energy", "method": {"name": "r²SCAN", "program": "our DFT code", "known_error": "On oxides and halides in our tests, it missed measured formation enthalpies by 0.07 eV per atom and volumes by 1% on average. Its competing phases and elements may have used any of our builds. Put on one zero, their energies agreed within 0.13 meV per atom in nine of ten, but about one magnetic run in fifty ended in another state."}, "notes": ["A learned potential took the relaxation's first steps, and DFT finished it. No distortion of lower symmetry was looked for, except any that an order of spins or orbitals brings, so the crystal may be unstable against one.", "The values with spin–orbit coupling rest on a further run, with no atom moved. All the others leave it out. In our tests on six compounds, our DFT code and VASP differed by 0.01 eV per atom on average in the coupling's effect on the formation energy.", "The hull is built from a list of measured and predicted phases of these elements, in the same method. Most of those were relaxed by a learned potential and then loosely by DFT, which in a few left the potential's cell as it was.", "In our tests the cohesive energies of 22 transition metals missed by 0.4 eV per atom on average, and a compound carries its elements' errors in proportion.", "A label such as Na1 counts that element's sites, in the structure's order.", "The formation energy is relative to bcc Na, fcc Pt and O₂ molecules.", "In our tests on compounds of Rh, Ir, Pd, Pt or Au with oxygen or a halogen, the gap in r²SCAN was typically 30 to 50% narrower than HSE06's, which may itself be too wide."], "values": {"formation_energy_eV_per_atom": -1.335, "energy_above_hull_meV_per_atom": 0, "cohesive_energy_eV_per_atom": 4.06, "band_gap_eV": 1.98, "gap_is_direct": false, "least_direct_gap_eV": 2.07, "density_g_per_cm3": 7.2, "volume_Å3_per_atom": 11.11, "magnetic_order": "none", "formation_energy_with_spin_orbit_eV_per_atom": -1.351, "band_gap_with_spin_orbit_eV": 1.95, "least_direct_gap_with_spin_orbit_eV": 1.97, "dimensions_of_bonding": 3, "is_polar": false, "nearest_neighbours_Å": {"Pt–O": 2.05, "Na–O": 2.25}, "neighbours": {"Na1": "6 O (2 at 2.32, 2 at 2.37 and 2 at 2.42 Å) [NaO₆ octahedron, angles 80 to 102°]", "Na2": "6 O (2 at 2.25, 2 at 2.30 and 2 at 2.35 Å) [NaO₆ octahedron, angles 78 to 101°]", "Pt": "6 O (2 at 2.05 and 4 at 2.06 Å) [PtO₆ octahedron, angles 80 to 96°]", "O1": "2 Pt at 2.06 Å and 4 Na (2 at 2.25 and 2 at 2.37 Å)", "O2": "2 Pt at 2.05 and 2.06 Å (100° apart) and 4 Na at 2.30 to 2.42 Å"}, "shortest_distances_of_other_pairs_Å": {"Na–Na": 2.98, "Na–Pt": 3.11, "Pt–Pt": 3.14}, "lowest_mixture_of_other_formulas": [{"formula": "Na3PtO4", "space_group": "P2/c", "share_of_atoms": 0.833, "formation_energy_eV_per_atom": -1.292, "structure_is_from": "Alexandria"}, {"formula": "NaPt3O4", "space_group": "Pm-3n", "share_of_atoms": 0.167, "formation_energy_eV_per_atom": -0.91, "structure_is_from": "the Materials Project"}], "energy_above_that_mixture_meV_per_atom": -107}, "measured": ["Measured at an unlisted temperature: a = 6.282 Å, b = 9.062 Å and c = 18.838 Å (Urland and Hoppe, Zeitschrift für anorganische und allgemeine Chemie 392, 23, 1972; COD 1539411). The relaxed volume is 0.5% smaller. In the measured cell, the relaxed fractional coordinates put every atom within 0.09 Å of its measured place.", "Measured: volume 11.17 Å³/atom (diffraction)."], "structure": {"origin_choice": 2, "cell": {"a": 6.37, "b": 8.932, "c": 18.749}, "sites": [["Na", "16g", 0.125, 0.125, 0.0455], ["Na", "16g", 0.125, 0.125, 0.3692], ["Pt", "16g", 0.125, 0.125, 0.5414], ["O", "16e", 0.4154, 0.125, 0.125], ["O", "32h", 0.1018, 0.355, 0.7144]], "relaxed_in": "r²SCAN", "before_relaxation": {"source": "a measured one from the Crystallography Open Database", "space_group": "Fddd", "origin_choice": 2, "cell": {"a": 6.282, "b": 9.062, "c": 18.838}, "sites": [["Na", "16g", 0.125, 0.125, 0.046], ["Na", "16g", 0.125, 0.125, 0.367], ["Pt", "16g", 0.125, 0.125, 0.5412], ["O", "16e", 0.414, 0.125, 0.125], ["O", "32h", 0.091, 0.352, 0.717]]}}, "notes_on_the_results": {"notes": ["Through its 6 O, Na1 shares edges with 8 Na and 4 Pt, and corners with 2 Na (Na–O–Na 167°) and 4 Pt. Through its 6 O, Na2 shares edges with 7 Na and 5 Pt, and corners with 4 Na (Na–O–Na 167°) and 2 Pt. Through its 6 O, Pt shares edges with 9 Na and 3 Pt, and corners with 6 Na.", "Another structure of this formula, a measured one (COD 1539408) in space group C2/c, lies 6 meV per atom above the crystal.", "The relaxed crystal is itself among the listed phases, one from the Materials Project, and the Materials Project or the COD lists a sample in its space group.", "No moments survive from a start with parallel spins.", "The band gap is indirect, from Γ to a point near k = (0.67, 0, 0). The least direct gap lies at a point near k = (0.7, 0, 0). Here k is in the reciprocal axes of the conventional cell."]}, "run_times": {"relaxation_and_ground_state": ["Our DFT code, r²SCAN single point, 3 runs (24 atoms): from 13 s (32 k-points) to 24 s (144 k-points) on 4 vCPUs (AMD EPYC), summing to 58 s.", "Our DFT code, r²SCAN relaxation (24 atoms, 48 k-points, 5 steps): 9 s on 16 vCPUs (AMD EPYC).", "Our DFT code, r²SCAN single point with band energies (24 atoms, 48 k-points, bands at 64 k-points): 10 s on 16 vCPUs (AMD EPYC).", "Our DFT code, r²SCAN single point with band energies (24 atoms, 48 k-points, bands at 12 k-points): 19 s on 4 vCPUs (AMD EPYC).", "Our DFT code, r²SCAN+SOC single point with band energies (24 atoms, 32 k-points, bands at 13 k-points): 14 s on 16 vCPUs (AMD EPYC).", "Together these used 14 vCPU-minutes."]}}